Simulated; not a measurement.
{"formula": "CoNi2Zn4", "space_group": "I4/mmm", "property": "orbital make-up of the electronic states", "method": {"name": "r²SCAN, with Löwdin's projections of the states", "program": "our DFT code", "known_error": "In our tests on 61 crystals, our DFT code and VASP agreed within 0.05 eV on a centre and 1 point on a share nine times in ten, but another choice of orbitals often changes a share by 10 to 60% of itself, and typically moves a centre by 0.1 eV, or by 0.3 for an early metal's d and 0.7 for a metal's p."}, "notes": ["Our DFT code projects the states on free atoms' orbitals, made orthogonal by Löwdin's method, and our own script averages over energy, so counts and shares are approximate.", "A shell's centre is the mean energy of the middle 80% of its filled states, over all its element's atoms, and its marks are the means around their 10% and 90% points. Its count includes its share of the bonds, so a formally empty shell has one too.", "In our tests against measurement (in arXiv:1505.05245 and arXiv:2007.11150), r²SCAN put the d states of Zn and Cd 1.6 to 3.2 eV too high.", "Energies are from the Fermi level, and states are counted down to −12 eV, or −17 for Zn 3d. A shell may have gaps between its marks, so its centre is a mean and needn't be a level. Weight in a distant band can pull a mark far out, and the centre too.", "Densities of states are of both spins, and are converged to about 5%, except beside narrow peaks and in dips. Those at the Fermi level are averaged over about 0.1 eV, so beside a steep edge they take in its tail.", "The remaining notes are on the crystal's structure and ground state.", "r²SCAN puts the magnetic metals Cr, Fe and Co too low in energy beside many of their compounds, so one that has been made can seem unstable, most of all where that element is among its competing phases."], "caution": "Some of these results are doubtful; see the notes after them.", "values": {"filled_shells": {"Co 3d": {"electrons_per_atom": 8.2, "centre_eV": -1.6, "lower_mark_eV": -3.5, "upper_mark_eV": -0.6}, "Ni 3d": {"electrons_per_atom": 9.1, "centre_eV": -1.8, "lower_mark_eV": -3.3, "upper_mark_eV": -0.9}, "Zn 3d": {"electrons_per_atom": 10.0, "centre_eV": -7.3, "lower_mark_eV": -7.8, "upper_mark_eV": -6.7}}, "states_at_the_fermi_level_per_eV_per_atom": 0.37, "mean_states_per_eV_per_atom_in_ranges_from_the_fermi_level": {"−1.5 to 0 eV": 1.19, "−0.3 to 0 eV": 0.4, "0 to 0.3 eV": 0.37, "0 to 1.5 eV": 0.38}, "shares_at_the_fermi_level_percent": {"Ni 3d": 37, "Co 3d": 21, "Zn 3d": 1, "the rest": 41}, "states_at_the_fermi_level_per_eV_per_atom_of_its_element": {"Co 3d": 0.54, "Ni 3d": 0.48, "Zn 3d": 0.01}}, "structure": {"cell": {"a": 5.606, "c": 5.725}, "sites": [["Co", "2a", 0, 0, 0], ["Ni", "4c", 0, 0.5, 0], ["Zn", "8f", 0.25, 0.25, 0.25]], "relaxed_in": "r²SCAN", "starting_structure": "a calculated one from the Alexandria database"}, "ground_state": {"method": "r²SCAN", "program": "our DFT code", "energy_above_hull_meV_per_atom": 93, "magnetic_order": "antiferromagnetic"}, "notes_on_the_results": {"notes": ["Within 1.5 eV of the Fermi level the density of states, per eV and atom and averaged over about 0.1 eV, is highest (2.41) at the lower end of that range. Within 1.5 eV of the Fermi level it is lowest (0.35) at +1.10 eV.", "The rest of the states lies in shells that aren't named, such as most elements' outer s, or in no orbital, as between the atoms. At the Fermi level it is so large that the named shells are a poor description. Most metals' empty p shells aren't projected on, so their neighbours' counts and shares take in part of that weight.", "The remaining notes are on the crystal's structure and ground state.", "Only some starts reach its moments, and DFT often gives such a metal moments that the real one lacks, so this one's may not be real."]}, "run_times": {"this_property": ["Our DFT code, r²SCAN single point with density of states (14 atoms, 320 k-points, 1,764-point k-mesh for the density of states, spin-polarised): 60 s on 16 vCPUs (AMD EPYC)."]}}